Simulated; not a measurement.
{"formula": "C11H9ClN4OS2", "space_group": "P-1", "property": "refractive index and optical absorption", "method": {"name": "r²SCAN+rVV10 by independent particles, moved to HSE06's gap, without excitons, local fields, phonons or spin–orbit coupling", "program": "dft", "known_error": "In our tests on three crystals of molecules or rare-gas atoms the refractive index was 6 to 9% too high, partly because their relaxed cells are denser than the measured ones."}, "notes": ["Local fields, which are strong in a molecule or a molecular ion, would lower the index most along its bonds, and can halve the birefringence, though they hardly changed a carbonate's.", "The onsets rest on HSE06's gap, which is too narrow in such crystals, and leave out excitons, which lower a real edge and so take back much of that error, or reverse it. In our two tests, that gap lay 0.3 and 0.4 eV above the measured edge of absorption.", "Coordinates of k are in the reciprocal axes of the conventional cell.", "The remaining notes are on the crystal's structure and ground state.", "In a crystal of molecules, the gap in r²SCAN+rVV10 was typically 35 to 45% narrower than by G₀W₀ in our tests."], "structure": {"cell": {"a": 7.341, "b": 8.59, "c": 11.189, "alpha": 69.69, "beta": 87, "gamma": 75.88}, "sites": [["C", "2i", 0.1173, 0.3633, 0.38], ["C", "2i", 0.1299, 0.8079, 0.4886], ["C", "2i", 0.2042, 0.0793, 0.8051], ["C", "2i", 0.2016, 0.9377, 0.9136], ["C", "2i", 0.2478, 0.2228, 0.8154], ["C", "2i", 0.2414, 0.9407, 0.0321], ["C", "2i", 0.2894, 0.2232, 0.9347], ["C", "2i", 0.2862, 0.0833, 0.0459], ["C", "2i", 0.2876, 0.8887, 0.4952], ["C", "2i", 0.3358, 0.0806, 0.1707], ["C", "2i", 0.381, 0.4809, 0.3702], ["H", "2i", 0.008, 0.9046, 0.436], ["H", "2i", 0.1766, 0.0787, 0.7114], ["H", "2i", 0.1689, 0.8254, 0.905], ["H", "2i", 0.1708, 0.7164, 0.439], ["H", "2i", 0.2504, 0.3325, 0.7307], ["H", "2i", 0.2405, 0.8318, 0.1177], ["H", "2i", 0.4192, 0.1676, 0.1754], ["H", "2i", 0.4604, 0.0325, 0.3858], ["H", "2i", 0.4964, 0.543, 0.3482], ["O", "2i", 0.3501, 0.8806, 0.5984], ["N", "2i", 0.1871, 0.3355, 0.4931], ["N", "2i", 0.2857, 0.9751, 0.2722], ["N", "2i", 0.3379, 0.4041, 0.4864], ["N", "2i", 0.3534, 0.9738, 0.3836], ["S", "2i", 0.0739, 0.7028, 0.6516], ["S", "2i", 0.237, 0.477, 0.2552], ["Cl", "2i", 0.3479, 0.404, 0.9439]], "relaxed_in": "r²SCAN+rVV10", "starting_structure": "a measured one from the Crystallography Open Database"}, "values": {"refractive_index_at_long_wavelengths": 1.87, "electronic_permittivity": 3.5, "refractive_index_at_589_nm": 1.95, "refractive_index_at_589_nm_by_polarisation": {"at 48° from a": 1.6, "at 34° from b": 1.97, "nearly perpendicular to the ab plane": 2.22}, "birefringence_at_long_wavelengths": 0.513, "birefringence_at_589_nm": 0.618, "abbe_number": 14, "onset_of_direct_absorption_at_1_per_μm_eV": 3.68, "onset_above_band_gap_eV": 0.02, "onset_of_direct_absorption_at_10_per_μm_eV": 3.68, "direct_absorption_at_589_nm_per_μm": 0, "efficiency_of_an_ideal_solar_cell_0.5_μm_thick_by_direct_absorption_percent": 0.6}, "ground_state": {"method": "r²SCAN+rVV10", "program": "dft", "energy_above_hull_meV_per_atom": 331, "magnetic_order": "none"}, "notes_on_the_results": {"notes": ["Every transition is moved up by 0.79 eV, which makes the least direct gap 3.68 eV, as in HSE06. The band gap in HSE06 is 3.66 eV, and without phonons nothing is absorbed between the two.", "The transition across r²SCAN+rVV10's least direct gap, at the zone-boundary point k = (0.5, 0, 0), is allowed: its Kane energy 2|p|²/m is 1.59 eV, as a mean over polarisations.", "Some polarisation reaches 1 per μm at 3.68 eV, and at 4.21 eV all of them do, a spread of 0.53 eV. The first polarisation lies nearly perpendicular to the ab plane and the last at 27° from a, 87° apart.", "Up to 11 eV, the mean ε₂, smoothed by 0.1 eV, has 6 peaks, of which the lowest in energy and the most prominent are 3.3 at 3.8 eV, 3.6 at 4.4 eV, 2.9 at 5.8 eV and 3.0 at 6.6 eV.", "The remaining notes are on the crystal's structure and ground state.", "Its volume ends 6% smaller than in the measured structure from which it began. The calculation leaves out thermal and zero-point expansion."]}, "run_times": {"this_property": ["HSE06 single point with band energies (56 atoms, 18 k-points, bands at 6 k-points): 48 s on 32 vCPUs (Intel Xeon).", "r²SCAN+rVV10 single point with independent-particle optics (56 atoms, 32 k-points, 245 bands, k·p interpolation between the k-points): 53 s on 16 vCPUs (Intel Xeon).", "r²SCAN+rVV10 single point with independent-particle optics (56 atoms, 32 k-points, 1 k-point for the optics, 82 empty bands): 58 s on 16 vCPUs (Intel Xeon).", "Together these used 55 vCPU-minutes."]}}